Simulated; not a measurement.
{"formula": "FeVSe4", "space_group": "P2_1/m", "property": "relaxed structure and formation energy", "method": {"name": "r²SCAN+rVV10", "program": "dft", "known_error": "On layered crystals in our tests, it missed measured formation enthalpies by 0.08 eV per atom and volumes by 1.9% on average. Its competing phases and elements may have used any of our builds. Put on one zero, their energies agreed within 0.13 meV per atom in nine of ten, but about one magnetic run in fifty ended in another state."}, "notes": ["A learned potential took the relaxation's first steps, and DFT finished it. No distortion of lower symmetry was looked for, except any that an order of spins or orbitals brings, so the crystal may be unstable against one.", "The hull is built from a list of measured and predicted phases of these elements, in the same method. Most of those were relaxed by a learned potential and then loosely by DFT, which in a few left the potential's cell as it was.", "In our tests the cohesive energies of 22 transition metals missed by 0.4 eV per atom on average, and a compound carries its elements' errors in proportion.", "The states at the Fermi level are averaged over about 0.1 eV.", "A label such as Se1 counts that element's sites, in the structure's order.", "The formation energy is relative to ferromagnetic bcc Fe, bcc V and trigonal Se.", "Without a U, r²SCAN+rVV10 can turn an insulating sulfide or selenide with moments into a metal, as r²SCAN did GaV₄S₈ in our tests, though most such metals had no gap in HSE06 either.", "r²SCAN+rVV10 can give a metal moments that are too large, or that the real one lacks, and can choose the wrong order."], "structure": {"cell": {"a": 5.921, "b": 6.816, "c": 6.08, "beta": 90.92}, "sites": [["Fe", "2e", 0.4635, 0.25, 0.0085], ["V", "2a", 0, 0, 0], ["Se", "2e", 0.1551, 0.25, 0.2633], ["Se", "2e", 0.8189, 0.25, 0.761], ["Se", "4f", 0.3405, 0.5037, 0.7626]], "relaxed_in": "r²SCAN+rVV10", "before_relaxation": {"source": "a calculated one from the Alexandria database", "space_group": "P2/m", "cell": {"a": 5.7, "b": 3.343, "c": 6.807, "beta": 90.12}, "sites": [["Fe", "1a", 0, 0, 0], ["V", "1e", 0.5, 0.5, 0], ["Se", "2m", 0.3274, 0, 0.2292], ["Se", "2n", 0.1547, 0.5, 0.7792]]}}, "values": {"formation_energy_eV_per_atom": -0.55, "energy_above_hull_meV_per_atom": 49, "cohesive_energy_eV_per_atom": 3.99, "band_gap_eV": 0.0, "states_at_fermi_level_per_eV_per_atom": 0.3, "unenhanced_sommerfeld_coefficient_mJ_per_K2_per_mol_of_atoms": 0.7, "density_g_per_cm3": 5.72, "volume_Å3_per_atom": 20.44, "magnetic_order": "antiferromagnetic", "kind_of_order_is_decided_in_this_method": true, "net_moment_μB_per_formula_unit": 0.0, "dimensions_of_bonding": 2, "is_polar": false, "nearest_neighbours_Å": {"Fe–Se": 2.39, "V–Se": 2.47}, "neighbours": {"Fe": "6 Se at 2.39 to 2.61 Å [FeSe₆ octahedron, angles 83 to 100°]", "V": "6 Se (2 at 2.47 and 4 at 2.50 Å) [VSe₆ octahedron, angles 85 to 95°]", "Se1": "1 Fe at 2.41 Å and 2 V at 2.50 Å", "Se2": "2 V at 2.47 Å and 1 Fe at 2.61 Å", "Se3": "2 Fe at 2.39 and 2.46 Å and 1 V at 2.50 Å"}, "shortest_distances_of_other_pairs_Å": {"Fe–V": 3.23, "V–V": 3.41, "Fe–Fe": 3.44}, "lowest_mixture_of_other_formulas": [{"formula": "FeSe2", "space_group": "Pnnm", "share_of_atoms": 0.5, "formation_energy_eV_per_atom": -0.341, "structure_is_from": "the Materials Project"}, {"formula": "V5Se8", "space_group": "C2/m", "share_of_atoms": 0.374, "formation_energy_eV_per_atom": -0.987, "structure_is_from": "the Materials Project"}, {"formula": "V2Se9", "space_group": "C2/c", "share_of_atoms": 0.126, "formation_energy_eV_per_atom": -0.471, "structure_is_from": "the Materials Project"}], "energy_above_that_mixture_meV_per_atom": 49}, "notes_on_the_results": {"notes": ["The crystal's relaxation began in space group P2/m with 6 atoms in the primitive cell, and didn't keep that symmetry.", "Through its 6 Se, Fe shares edges with 2 Fe and 4 V. Through its 6 Se, V shares edges with 4 Fe and 2 V.", "The strongest bonds, judged by their lengths, form layers, and the shortest contact between those is Se–Se at 3.65 Å.", "Another structure of this formula, one built by analogy with a form of OsVSe₄, in space group Cm, lies 3 meV per atom below the crystal, which counts as a tie, and its volume is about 2% smaller.", "Against the structure on which the magnetic orders were first compared, the lowest one's relaxation shifts atoms by up to 0.22 Å."]}, "run_times": {"relaxation_and_ground_state": ["The learned potential PET-OMat, first guess at the structure, which DFT may not use (6 atoms): 9 s on 4 vCPUs (AMD EPYC).", "r²SCAN+rVV10 single point, 2 runs (6 atoms): 8 s (360 k-points, light settings) and 19 s (72 k-points, spin-polarised) on 4 vCPUs.", "r²SCAN+rVV10 single point, 33 runs (spin-polarised, light settings): from 8 s (12 atoms, 180 k-points) to 1.9 min (24 atoms, 126 k-points) on 16 vCPUs, summing to 11 min.", "r²SCAN+rVV10 relaxation, 10 runs (spin-polarised): from 43 s (6 atoms, 320 k-points, 7 steps) to 2.0 min (12 atoms, 180 k-points, 10 steps) on 16 vCPUs (Intel Xeon), summing to 12 min.", "r²SCAN+rVV10 relaxation, 2 runs (12 atoms, spin-polarised): 8.0 min (360 k-points, 5 steps) and 10 min (180 k-points, 10 steps) on 32 vCPUs (Intel Xeon).", "r²SCAN+rVV10 single point (12 atoms, 360 k-points, spin-polarised): 3.6 min on 16 vCPUs (Intel Xeon).", "r²SCAN+rVV10 single point with band energies (24 atoms, 180 k-points, bands at 162 k-points, spin-polarised): 3.1 min on 16 vCPUs (Intel Xeon).", "Together these used 18 vCPU-hours."]}}